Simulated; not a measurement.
{"series": "A free film of a compound in the phase antipolar orthorhombic (Pbca) with (211) faces, 5 layers of cations thick, at +3% biaxial strain, bare", "what_changes": "the compound", "about": "These values are gathered from the members' own records, and the series may have further members that aren't given here. A pair of members is compared in the methods that have both. The methods disagree on it if two put it in opposite orders, each by more than any stated margin, and it's otherwise too close to tell if one is within that margin. Signs are counted likewise. A percentage is null where the mean size is within the margin. Agreement between methods doesn't show that they're right.", "quantities": [{"quantity": "the mean surface energy of its two faces, in J/m²", "methods_and_checks": ["Single points, in VASP unless another code is named, on r²SCAN+rVV10 structures that the learned potential PET-MAD searched, at 0 K with static nuclei. One-shot HSE06 is HSE06's energy and levels on r²SCAN+rVV10's orbitals, without self-consistency. r²SCAN+rVV10's bare surface energies, as means over Wulff shapes, against 17 measured on oxides, nearly all by calorimetry on powders: 28% off on average (our mark is 25%), and 7 are too large in size; the changes between them are 79% off (mark 50%), and 37 of 49 go the right way. This missed our marks. The measurements disagree too: monoclinic ZrO2 has 3.45 J/m² by its heat of solution (Radha et al., 2009), and 1.93 by that of adsorbing water (Drazin and Castro, 2015). r²SCAN+rVV10's shifts of the outer atoms, against 18 from diffraction on TiO2, Al2O3, MgO and ZnO: 64% off on average (our mark is 40%), and 12 are too large in size; 16 of 18 have the right sign. This missed our marks. A search with twice the effort, from another seed, found a lower form, by over 0.02 J/m², in 0 of 40 bare films that keep their phase. The largest gain was 0.00 J/m², or 0% of their mean surface energy. The records give the forms so found, but a film with no such start may have missed as much."], "members": [{"member": "HfO2", "note": "A film that we count as having left this phase is 0.14 J/m² lower in r²SCAN+rVV10. Any faces with which it leaves its phase are passed over, so its faces needn't be those that it has at other thicknesses.", "r²SCAN+rVV10": 1.731, "r²SCAN": 1.483, "PBEsol": 1.38, "LDA": 1.584, "one-shot HSE06": 1.332}, {"member": "ZrO2", "note": "A film that we count as having left this phase is 0.10 J/m² lower in r²SCAN+rVV10. It may be partway to the monoclinic (P2₁/c) phase, whose crystal, turned and evenly strained, fits its middle better than its own does: the atoms are a root-mean-square 0.26 Å off, against 0.38.", "r²SCAN+rVV10": 1.532, "r²SCAN": 1.309, "PBEsol": 1.197, "LDA": 1.383, "one-shot HSE06": 1.173}, {"member": "Hf0.5Zr0.5O2", "note": "A film that we count as having left this phase is 0.11 J/m² lower in r²SCAN+rVV10. Any faces with which it leaves its phase are passed over, so its faces needn't be those that it has at other thicknesses. It may be partway to the monoclinic (P2₁/c) phase, whose crystal, turned and evenly strained, fits its middle better than its own does: the atoms are a root-mean-square 0.26 Å off, against 0.38.", "r²SCAN+rVV10": 1.622, "r²SCAN": 1.389, "PBEsol": 1.274, "LDA": 1.457, "one-shot HSE06": 1.24}], "agreement": {"margin": 0.02, "all methods": {"on_each_member's_sign": {"agree": 3, "disagree": 0}, "on_each_pair's_order": {"agree": 3, "disagree": 0}}, "r²SCAN against r²SCAN+rVV10": {"on_each_member's_sign": {"agree": 3, "disagree": 0}, "on_each_pair's_order": {"agree": 3, "disagree": 0}, "mean_difference": -0.235, "mean_absolute_difference_as_percent_of_the_mean_size": 14.4, "mean_absolute_difference_in_changes_between_members_as_percent_of_their_mean_size": 12.6}, "PBEsol against r²SCAN+rVV10": {"on_each_member's_sign": {"agree": 3, "disagree": 0}, "on_each_pair's_order": {"agree": 3, "disagree": 0}, "mean_difference": -0.345, "mean_absolute_difference_as_percent_of_the_mean_size": 21.2, "mean_absolute_difference_in_changes_between_members_as_percent_of_their_mean_size": 8.0}, "LDA against r²SCAN+rVV10": {"on_each_member's_sign": {"agree": 3, "disagree": 0}, "on_each_pair's_order": {"agree": 3, "disagree": 0}, "mean_difference": -0.154, "mean_absolute_difference_as_percent_of_the_mean_size": 9.4, "mean_absolute_difference_in_changes_between_members_as_percent_of_their_mean_size": 9.0}, "one-shot HSE06 against r²SCAN+rVV10": {"on_each_member's_sign": {"agree": 3, "disagree": 0}, "on_each_pair's_order": {"agree": 3, "disagree": 0}, "mean_difference": -0.38, "mean_absolute_difference_as_percent_of_the_mean_size": 23.3, "mean_absolute_difference_in_changes_between_members_as_percent_of_their_mean_size": 20.1}}}, {"quantity": "the film's energy over the compound's usual crystal, in meV per cation", "methods_and_checks": ["Single points, in VASP unless another code is named, on r²SCAN+rVV10 structures that the learned potential PET-MAD searched, at 0 K with static nuclei. One-shot HSE06 is HSE06's energy and levels on r²SCAN+rVV10's orbitals, without self-consistency. r²SCAN+rVV10's bare surface energies, as means over Wulff shapes, against 17 measured on oxides, nearly all by calorimetry on powders: 28% off on average (our mark is 25%), and 7 are too large in size; the changes between them are 79% off (mark 50%), and 37 of 49 go the right way. This missed our marks. The measurements disagree too: monoclinic ZrO2 has 3.45 J/m² by its heat of solution (Radha et al., 2009), and 1.93 by that of adsorbing water (Drazin and Castro, 2015). r²SCAN+rVV10's shifts of the outer atoms, against 18 from diffraction on TiO2, Al2O3, MgO and ZnO: 64% off on average (our mark is 40%), and 12 are too large in size; 16 of 18 have the right sign. This missed our marks. A search with twice the effort, from another seed, found a lower form, by over 0.02 J/m², in 0 of 40 bare films that keep their phase. The largest gain was 0.00 J/m², or 0% of their mean surface energy. The records give the forms so found, but a film with no such start may have missed as much."], "members": [{"member": "HfO2", "note": "A film that we count as having left this phase is 0.14 J/m² lower in r²SCAN+rVV10. Any faces with which it leaves its phase are passed over, so its faces needn't be those that it has at other thicknesses.", "r²SCAN+rVV10": 611.2, "r²SCAN": 545.8, "PBEsol": 520.0, "LDA": 604.7, "one-shot HSE06": 519.7}, {"member": "ZrO2", "note": "A film that we count as having left this phase is 0.10 J/m² lower in r²SCAN+rVV10. It may be partway to the monoclinic (P2₁/c) phase, whose crystal, turned and evenly strained, fits its middle better than its own does: the atoms are a root-mean-square 0.26 Å off, against 0.38.", "r²SCAN+rVV10": 551.3, "r²SCAN": 492.1, "PBEsol": 476.7, "LDA": 551.3, "one-shot HSE06": 481.0}, {"member": "Hf0.5Zr0.5O2", "note": "A film that we count as having left this phase is 0.11 J/m² lower in r²SCAN+rVV10. Any faces with which it leaves its phase are passed over, so its faces needn't be those that it has at other thicknesses. It may be partway to the monoclinic (P2₁/c) phase, whose crystal, turned and evenly strained, fits its middle better than its own does: the atoms are a root-mean-square 0.26 Å off, against 0.38.", "r²SCAN+rVV10": 577.4, "r²SCAN": 515.8, "PBEsol": 493.7, "LDA": 569.5, "one-shot HSE06": 496.2}], "agreement": {"margin": 3.0, "all methods": {"on_each_member's_sign": {"agree": 3, "disagree": 0}, "on_each_pair's_order": {"agree": 3, "disagree": 0}}, "r²SCAN against r²SCAN+rVV10": {"on_each_member's_sign": {"agree": 3, "disagree": 0}, "on_each_pair's_order": {"agree": 3, "disagree": 0}, "mean_difference": -62.1, "mean_absolute_difference_as_percent_of_the_mean_size": 10.7, "mean_absolute_difference_in_changes_between_members_as_percent_of_their_mean_size": 10.4}, "PBEsol against r²SCAN+rVV10": {"on_each_member's_sign": {"agree": 3, "disagree": 0}, "on_each_pair's_order": {"agree": 3, "disagree": 0}, "mean_difference": -83.2, "mean_absolute_difference_as_percent_of_the_mean_size": 14.3, "mean_absolute_difference_in_changes_between_members_as_percent_of_their_mean_size": 27.7}, "LDA against r²SCAN+rVV10": {"on_each_member's_sign": {"agree": 3, "disagree": 0}, "on_each_pair's_order": {"agree": 3, "disagree": 0}, "mean_difference": -4.8, "mean_absolute_difference_as_percent_of_the_mean_size": 0.8, "mean_absolute_difference_in_changes_between_members_as_percent_of_their_mean_size": 13.2}, "one-shot HSE06 against r²SCAN+rVV10": {"on_each_member's_sign": {"agree": 3, "disagree": 0}, "on_each_pair's_order": {"agree": 3, "disagree": 0}, "mean_difference": -81.0, "mean_absolute_difference_as_percent_of_the_mean_size": 14.0, "mean_absolute_difference_in_changes_between_members_as_percent_of_their_mean_size": 35.4}}}, {"quantity": "the film's gap, in eV", "methods_and_checks": ["Single points, in VASP unless another code is named, on r²SCAN+rVV10 structures that the learned potential PET-MAD searched, at 0 K with static nuclei. One-shot HSE06 is HSE06's energy and levels on r²SCAN+rVV10's orbitals, without self-consistency. The crystals' ionisation energies in HSE06, one-shot or self-consistent, against 9 from photoemission on oxides and GaN: 7% off on average (our mark is 10%), and 3 are too large in size; the changes between them are 71% off (mark 50%), and 24 of 27 go the right way. This missed our marks. A search with twice the effort, from another seed, found a lower form, by over 0.02 J/m², in 0 of 40 bare films that keep their phase. The largest gain was 0.00 J/m², or 0% of their mean surface energy. The records give the forms so found, but a film with no such start may have missed as much. One-shot gaps are wider than self-consistent ones by 10% in TiO2, 32% in CeO2, and within 5% of them in our other compounds that had both."], "members": [{"member": "HfO2", "note": "A film that we count as having left this phase is 0.14 J/m² lower in r²SCAN+rVV10. Any faces with which it leaves its phase are passed over, so its faces needn't be those that it has at other thicknesses.", "r²SCAN+rVV10": 3.98, "one-shot HSE06": 5.17}, {"member": "ZrO2", "note": "A film that we count as having left this phase is 0.10 J/m² lower in r²SCAN+rVV10. It may be partway to the monoclinic (P2₁/c) phase, whose crystal, turned and evenly strained, fits its middle better than its own does: the atoms are a root-mean-square 0.26 Å off, against 0.38.", "r²SCAN+rVV10": 4.28, "one-shot HSE06": 5.48}, {"member": "Hf0.5Zr0.5O2", "note": "A film that we count as having left this phase is 0.11 J/m² lower in r²SCAN+rVV10. Any faces with which it leaves its phase are passed over, so its faces needn't be those that it has at other thicknesses. It may be partway to the monoclinic (P2₁/c) phase, whose crystal, turned and evenly strained, fits its middle better than its own does: the atoms are a root-mean-square 0.26 Å off, against 0.38.", "r²SCAN+rVV10": 4.34, "one-shot HSE06": 5.57}], "agreement": {"margin": 0.05, "one-shot HSE06 against r²SCAN+rVV10": {"on_each_member's_sign": {"agree": 3, "disagree": 0}, "on_each_pair's_order": {"agree": 3, "disagree": 0}, "mean_difference": 1.21, "mean_absolute_difference_as_percent_of_the_mean_size": 28.7, "mean_absolute_difference_in_changes_between_members_as_percent_of_their_mean_size": 11.1}}}, {"quantity": "the crystal's ionisation energy through the film's faces, as their mean, in eV", "methods_and_checks": ["Single points, in VASP unless another code is named, on r²SCAN+rVV10 structures that the learned potential PET-MAD searched, at 0 K with static nuclei. One-shot HSE06 is HSE06's energy and levels on r²SCAN+rVV10's orbitals, without self-consistency. The crystals' ionisation energies in HSE06, one-shot or self-consistent, against 9 from photoemission on oxides and GaN: 7% off on average (our mark is 10%), and 3 are too large in size; the changes between them are 71% off (mark 50%), and 24 of 27 go the right way. This missed our marks. A search with twice the effort, from another seed, found a lower form, by over 0.02 J/m², in 0 of 40 bare films that keep their phase. The largest gain was 0.00 J/m², or 0% of their mean surface energy. The records give the forms so found, but a film with no such start may have missed as much. One-shot gaps are wider than self-consistent ones by 10% in TiO2, 32% in CeO2, and within 5% of them in our other compounds that had both."], "members": [{"member": "HfO2", "note": "A film that we count as having left this phase is 0.14 J/m² lower in r²SCAN+rVV10. Any faces with which it leaves its phase are passed over, so its faces needn't be those that it has at other thicknesses.", "r²SCAN+rVV10": 7.13, "one-shot HSE06": 7.88}, {"member": "ZrO2", "note": "A film that we count as having left this phase is 0.10 J/m² lower in r²SCAN+rVV10. It may be partway to the monoclinic (P2₁/c) phase, whose crystal, turned and evenly strained, fits its middle better than its own does: the atoms are a root-mean-square 0.26 Å off, against 0.38.", "r²SCAN+rVV10": 6.81, "one-shot HSE06": 7.55}, {"member": "Hf0.5Zr0.5O2", "note": "A film that we count as having left this phase is 0.11 J/m² lower in r²SCAN+rVV10. Any faces with which it leaves its phase are passed over, so its faces needn't be those that it has at other thicknesses. It may be partway to the monoclinic (P2₁/c) phase, whose crystal, turned and evenly strained, fits its middle better than its own does: the atoms are a root-mean-square 0.26 Å off, against 0.38.", "r²SCAN+rVV10": 6.87, "one-shot HSE06": 7.61}], "agreement": {"margin": 0.05, "one-shot HSE06 against r²SCAN+rVV10": {"on_each_member's_sign": {"agree": 3, "disagree": 0}, "on_each_pair's_order": {"agree": 3, "disagree": 0}, "mean_difference": 0.743, "mean_absolute_difference_as_percent_of_the_mean_size": 10.7, "mean_absolute_difference_in_changes_between_members_as_percent_of_their_mean_size": 3.1}}}, {"quantity": "the mean surface stress, in N/m", "methods_and_checks": ["Single points, in VASP unless another code is named, on r²SCAN+rVV10 structures that the learned potential PET-MAD searched, at 0 K with static nuclei. One-shot HSE06 is HSE06's energy and levels on r²SCAN+rVV10's orbitals, without self-consistency. It hasn't been checked against measurements. A search with twice the effort, from another seed, found a lower form, by over 0.02 J/m², in 0 of 40 bare films that keep their phase. The largest gain was 0.00 J/m², or 0% of their mean surface energy. The records give the forms so found, but a film with no such start may have missed as much."], "members": [{"member": "HfO2", "note": "A film that we count as having left this phase is 0.14 J/m² lower in r²SCAN+rVV10. Any faces with which it leaves its phase are passed over, so its faces needn't be those that it has at other thicknesses.", "r²SCAN+rVV10": -0.03}, {"member": "ZrO2", "note": "A film that we count as having left this phase is 0.10 J/m² lower in r²SCAN+rVV10. It may be partway to the monoclinic (P2₁/c) phase, whose crystal, turned and evenly strained, fits its middle better than its own does: the atoms are a root-mean-square 0.26 Å off, against 0.38.", "r²SCAN+rVV10": -1.83}, {"member": "Hf0.5Zr0.5O2", "note": "A film that we count as having left this phase is 0.11 J/m² lower in r²SCAN+rVV10. Any faces with which it leaves its phase are passed over, so its faces needn't be those that it has at other thicknesses. It may be partway to the monoclinic (P2₁/c) phase, whose crystal, turned and evenly strained, fits its middle better than its own does: the atoms are a root-mean-square 0.26 Å off, against 0.38.", "r²SCAN+rVV10": -2.08}]}]}